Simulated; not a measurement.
{"formula": "Mg3CrH7", "space_group": "Cmcm", "property": "relaxed structure and formation energy", "method": {"name": "r²SCAN", "program": "dft", "known_error": "On magnetic metals in our tests, it missed measured formation enthalpies by 0.08 eV per atom and volumes by 2% on average. Its competing phases and elements may have used any of our builds. Put on one zero, their energies agreed within 0.13 meV per atom in nine of ten, but about one magnetic run in fifty ended in another state."}, "notes": ["A learned potential took the relaxation's first steps, and DFT finished it. No distortion of lower symmetry was looked for, except any that an order of spins or orbitals brings, so the crystal may be unstable against one.", "The hull is built from a list of measured and predicted phases of these elements, in the same method. Most of those were relaxed by a learned potential and then loosely by DFT, which in a few left the potential's cell as it was.", "In our tests the cohesive energies of 22 transition metals missed by 0.4 eV per atom on average, and a compound carries its elements' errors in proportion.", "The states at the Fermi level are averaged over about 0.1 eV.", "The formation energy leaves out zero-point energy, which matters with so much hydrogen.", "A label such as Mg1 counts that element's sites, in the structure's order.", "The formation energy is relative to hcp Mg, antiferromagnetic bcc Cr and H₂ molecules.", "r²SCAN can give a metal moments that are too large, or that the real one lacks, and can choose the wrong order.", "r²SCAN puts the magnetic metals Cr, Fe and Co too low in energy beside many of their compounds, so this crystal's energy above the hull may be too high."], "caution": "Some of these results are doubtful; see the notes after them.", "structure": {"cell": {"a": 4.716, "b": 8.258, "c": 10.349}, "sites": [["Mg", "4c", 0, 0.0183, 0.25], ["Mg", "8f", 0, 0.337, 0.0671], ["Cr", "4a", 0, 0, 0], ["H", "4c", 0, 0.2948, 0.25], ["H", "8f", 0, 0.1638, 0.5971], ["H", "16h", 0.2427, 0.4272, 0.5969]], "relaxed_in": "r²SCAN", "before_relaxation": {"source": "a guess, made by putting other elements into another crystal's structure, and relaxing or resizing it with learned potentials", "space_group": "P6_3/mmc", "cell": {"a": 4.75, "c": 10.526}, "sites": [["Mg", "2b", 0, 0, 0.25], ["Mg", "4f", "1/3", "2/3", 0.0669], ["Cr", "2a", 0, 0, 0], ["H", "2c", "1/3", "2/3", 0.25], ["H", "12k", 0.1649, 0.3298, 0.5959]]}}, "values": {"formation_energy_eV_per_atom": -0.182, "energy_above_hull_meV_per_atom": 44, "cohesive_energy_eV_per_atom": 2.45, "band_gap_eV": 0.0, "states_at_fermi_level_per_eV_per_atom": 0.05, "unenhanced_sommerfeld_coefficient_mJ_per_K2_per_mol_of_atoms": 0.12, "density_g_per_cm3": 2.17, "volume_Å3_per_atom": 9.16, "magnetic_order": "ferromagnetic", "kind_of_order_is_decided_in_this_method": true, "net_moment_μB_per_formula_unit": 1.0, "dimensions_of_bonding": 3, "is_polar": false, "nearest_neighbours_Å": {"Cr–H": 1.68, "Mg–H": 1.92}, "neighbours": {"Mg1": "7 H (4 at 2.05, 2 at 2.18 and 1 at 2.28 Å)", "Mg2": "10 H (1 at 1.92 and 9 at 2.18 to 2.52 Å)", "Cr": "6 H (4 at 1.68 and 2 at 1.69 Å) [CrH₆ octahedron, angles 86 to 94°]", "H1": "3 Mg (2 at 1.92 and 1 at 2.28 Å)", "H2": "1 Cr at 1.69 Å and 4 Mg (1 at 2.18, 1 at 2.22 and 2 at 2.38 Å)", "H3": "1 Cr at 1.68 Å and 4 Mg at 2.05 to 2.52 Å"}, "shortest_distances_of_other_pairs_Å": {"Mg–Cr": 2.59, "Mg–Mg": 3.03}, "lowest_mixture_of_other_formulas": [{"formula": "Mg3CrH8", "space_group": "P2_12_12_1", "share_of_atoms": 0.545, "formation_energy_eV_per_atom": -0.216, "structure_is_from": "OQMD"}, {"formula": "MgH2", "space_group": "P4_2/mnm", "share_of_atoms": 0.409, "formation_energy_eV_per_atom": -0.265, "structure_is_from": "the Materials Project"}, {"formula": "Cr", "share_of_atoms": 0.045}], "energy_above_that_mixture_meV_per_atom": 44}, "notes_on_the_results": {"notes": ["The crystal's relaxation began in space group P6_3/mmc with 22 atoms in the primitive cell, and didn't keep that symmetry.", "Through its 7 H, Mg1 shares faces with 2 Mg and 2 Cr, edges with 4 Mg, and corners with 6 Mg. Through its 10 H, Mg2 shares faces with 4 Mg and 3 Cr, edges with 2 Mg, and corners with 10 Mg. Through its 6 H, Cr shares faces with 8 Mg.", "Another structure of this formula, one built by analogy with a form of Mg₃MnH₇, in space group P6_3/mmc, lies 4 meV per atom above the crystal, which counts as a tie, and has nearly the same volume.", "It has no gap, as the valence and conduction bands overlap, by at least 0.27 eV."]}, "run_times": {"relaxation_and_ground_state": ["The learned potential PET-OMat, first guess at the structure, which DFT may not use (22 atoms): 12 s on 4 vCPUs (AMD EPYC).", "r²SCAN single point, 2 runs (22 atoms): 12 s (75 k-points, spin-polarised) and 13 s (256 k-points, light settings) on 4 vCPUs (Intel Xeon).", "r²SCAN single point, 22 runs (spin-polarised): from 6 s (22 atoms, 256 k-points, light settings) to 79 s (44 atoms, 324 k-points) on 16 vCPUs, summing to 8.9 min.", "r²SCAN relaxation, 5 runs (spin-polarised): from 20 s (22 atoms, 256 k-points, 6 steps) to 86 s (44 atoms, 216 k-points, 6 steps) on 16 vCPUs (Intel Xeon), summing to 5.2 min.", "r²SCAN single point with band energies, 5 runs (22 atoms, 432 k-points, spin-polarised): from 14 s (bands at 24 k-points) to 43 s (bands at 608 k-points) on 16 vCPUs (Intel Xeon), summing to 2.4 min.", "Together these used 4.4 vCPU-hours."]}}